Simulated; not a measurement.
{"formula": "SrWO4", "space_group": "I4_1/a", "property": "the gap, split-off energies, and Rashba and valley splittings of an insulator", "method": {"name": "a study of the band edges with spin–orbit coupling, starting from the crystal as relaxed in r²SCAN", "program": "dft", "settings": {"functional": "r2SCAN"}, "run_in": "r²SCAN with spin–orbit coupling", "as_run": ["The DFT code calculated the crystal again in r²SCAN with spin–orbit coupling, self-consistently and with no atom moved."], "in_general": "The DFT code finds the band edges self-consistently with spin–orbit coupling, on the ground state's structure. A Rashba or other linear coefficient is half the slope at which the spins' branches part, from where time reversal joins them. In r²SCAN, split-off energies lie typically 5% under the measurements in Carrier and Wei (arXiv:cond-mat/0403409). One giant Rashba splitting matches Sakano's photoemission (arXiv:1205.3005). The gaps are too narrow. The DFT code gives the levels and spins. Our own scripts take their differences and slopes, and take the crystal field out of a split-off energy by Hopfield's model."}, "notes": ["The DFT code calculated the crystal again in r²SCAN with spin–orbit coupling, self-consistently and with no atom moved.", "The crystal has an inversion, which with time reversal keeps every level twofold, so no band's spins are split."], "values": {"band_gap_with_spin–orbit_coupling_in_r²SCAN_in_eV": 4.92, "split-off_energy_of_the_valence_edge_in_r²SCAN_in_eV": null, "spin_splitting_at_the_valence_edge_in_r²SCAN_in_meV": 0, "linear_coefficient_of_the_valence_edge's_spin_splitting_in_r²SCAN_in_eV_Å": 0, "share_of_Rashba's_pattern_in_the_valence_edge's_spins_in_r²SCAN_in_%": 0, "share_of_the_valence_edge's_spins_on_one_axis_in_r²SCAN_in_%": null, "overall_share_of_the_valence_edge's_spins_on_one_axis_in_r²SCAN_in_%": null, "split-off_energy_of_the_conduction_edge_in_r²SCAN_in_eV": null, "spin_splitting_at_the_conduction_edge_in_r²SCAN_in_meV": 0, "linear_coefficient_of_the_conduction_edge's_spin_splitting_in_r²SCAN_in_eV_Å": 0, "share_of_Rashba's_pattern_in_the_conduction_edge's_spins_in_r²SCAN_in_%": 0, "share_of_the_conduction_edge's_spins_on_one_axis_in_r²SCAN_in_%": null, "overall_share_of_the_conduction_edge's_spins_on_one_axis_in_r²SCAN_in_%": null, "valley_splitting_of_the_valence_edge_in_r²SCAN_in_meV": 0}, "structure": {"origin_choice": 2, "cell": {"a": 5.431, "c": 11.93}, "sites": [["Sr", "4a", 0, 0.25, 0.125], ["W", "4b", 0, 0.25, 0.625], ["O", "16f", 0.1411, 0.015, 0.7076]], "relaxed_in": "r²SCAN", "starting_structure": "a calculated one from the Materials Project"}, "notes_on_the_results": {"notes": ["Band gap with the coupling: 4.92 eV, direct, at Γ, against 4.97 eV without it.", "Without the coupling, neither edge is a threefold level that lies clear of the other bands, so no split-off energy is given."]}, "run_times": {"this_calculation": ["r²SCAN+SOC single point with band energies (12 atoms, 75 k-points, with a search for the band edges over many further k-points): 15 s on 16 vCPUs (Intel Xeon)."]}}